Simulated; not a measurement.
{"film": "amorphous In–Ga–Zn oxide (In:Ga:Zn = 1:4:1)", "defect": "one added H", "method": "Plane-wave PAW DFT in VASP 6.6.1, with the potentials In_d, Ga_d_GW, Zn, O and H, at 450 eV, in a periodic amorphous cell of about 72 metal atoms, made self-consistent at the one k-point (¼, ¼, ¼). Each run begins with a rough one in PBEsol, which in a charged cell gives a BRMIX warning, as it starts from neutral atoms. Every run is a single point at a structure that r²SCAN relaxed in our DFT code, in a cell that a learned potential had quenched. A defect's structure is a minimum from a search about one site. It needn't be the lowest there, nor its charge the stable one. The cell has one defect for about 100 O, and a uniform background cancels any charge. Its O are matched to the perfect film's by the least movement, which also names any vacant site, and a distance from the defect is from the nearest of that site and its H. r²SCAN and LAK are meta-GGAs, and HSE06 is a screened hybrid. A quadrupole coupling, as NMR sees it, is C_Q = eQV_zz/h, where V_zz is the largest principal value in size of the electric field gradient at the nucleus, with the atoms at rest and no spin. η is that tensor's asymmetry, from 0 to 1, and near 1 the sign of C_Q means little. Q is 2.85783 for ²H, −25.58 for ¹⁷O, 772 for ¹¹⁵In, 107 for ⁷¹Ga and 122 for ⁶⁷Zn, in mb (Pyykkö, Mol. Phys. 116, 1328, 2018), the last good to 8%. The cores are frozen, so their polarisation is left out. The atoms described are any H, any hydroxyl's O, the nearest metal to any H on metal and, where electrons are trapped, the nearby metal or pair of metals whose spheres gain most s electrons in r²SCAN. Beside an H, those must also match the metals that hold the electrons in our DFT code. If that leaves no O or no metal, the most changed one is added, which is that within 4 Å whose 1s level the defect moves most, up or down. In, Ga and Zn count as bonded to O within 2.65, 2.35 and 2.5 Å, and to H within 2.45, 2.2 and 2.25, and H to O within 1.3.", "film's_making": "The film is modelled by 8 cubic, periodic and stoichiometric cells of 174 atoms, with no surface and no hydrogen of their own. A learned potential cooled each from a melt, at 10 K/ps from 1,900 to 700 K, at no pressure. r²SCAN relaxed the cells to zero pressure, though a cube keeps a shear stress of about 1 GPa, and aged them: it put a vacancy (neutral, and +2) or a proton at each O, or a hydride beside each metal atom, relaxed, undid that and relaxed again, and kept any form that was over 0.04 eV lower with no O–O or metal–metal bond. A wider search can still find lower ones. A sputtered or ALD film isn't made so, and its structure may differ.", "known_errors": "Against PySCF's r²SCAN with all electrons in 11 small molecules, the gradients at In, Ga and Zn were on average 10 to 12% too small with the usual potentials, and 2 to 4% with semicore ones, which free the next s and p shells. With either they were about 4% too small at O, and 3% too large at H. In four cells of amorphous InGaZnO₄, semicore potentials raised In's by 10%, Ga's by 9% and Zn's by 4%. No value here is corrected for that. In five defects' cells with the usual potentials, a cutoff of 600 eV or four k-points moved an element's in r²SCAN by under 1% on average. No larger cell was tried, and no second code has repeated a film.", "lab_check": "Against seven measured couplings of Zn, Ga and O in crystalline oxides and hydroxides, r²SCAN's median miss was 20%, which misses our bar of 15%, LAK's 20% and HSE06's 18%. r²SCAN's were 20 to 26% too small at three Ga, 43% at the one Zn, and up to 17% too large at three O. With semicore potentials, which we tried afterwards, its median miss was 18%. We found none at In or H, or in a film.", "series": "Quadrupole couplings: added H atoms in amorphous In–Ga–Zn oxide (In:Ga:Zn = 1:4:1)", "cell": {"name": "cell 4, site 108", "atoms_with_no_defect": "In12 Ga48 Zn12 O102", "side_Å": 12.87, "film's_density_g/cm³": 5.53}, "charge": "−1", "hydrogen_is": "H on metal", "atoms_within_4_Å_of_the_defect_or_described_below,_by_their_numbers_in_this_cell,_xyz_in_Å": "H 174: 0.00 0.00 0.00; Ga 27: 1.47 0.39 0.37; O 158: -1.11 -1.92 0.73; O 93: 0.56 2.37 0.00; Zn 63: -1.32 2.01 0.43; O 72: 1.84 -1.33 1.26; Ga 21: -1.91 -0.67 1.89; O 114: 2.54 0.15 -1.12; O 108: -0.62 0.39 2.74; Zn 60: -0.59 -1.13 -2.55; O 164: -2.63 0.75 0.92; O 162: -0.31 0.82 -2.77; Ga 20: 0.41 -2.45 1.62; Ga 22: 0.24 2.56 -1.83; O 161: 2.43 1.63 1.53; O 151: -2.16 -1.99 -1.90; O 95: -1.67 2.80 -1.51; O 86: 0.81 -2.52 -2.47; Ga 40: -1.98 -3.07 -0.43; In 5: 2.70 -1.76 -1.90; O 146: -0.39 -2.11 3.25; Ga 55: 1.67 3.34 1.32", "about_this_form": ["This form came from a search for H on metal, which usually isn't the lowest at this charge: in r²SCAN a hydroxyl beside a metal–metal bond is often lower."], "nuclei": [{"nucleus": "²H of atom 174", "is": "an H on metal", "neighbours_(and_how_many_O_each_metal_has)": "Ga at 1.57 Å (4 O); nearest O at 2.34 and 2.44 Å", "C_Q_MHz": {"r²SCAN": 0.069, "LAK": 0.071, "HSE06": 0.069}, "η": {"r²SCAN": 0.05, "LAK": 0.05, "HSE06": 0.05}}, {"nucleus": "¹⁷O of atom 93", "is": "the most changed O within 4 Å", "neighbours_(and_how_many_O_each_metal_has)": "Ga at 1.86 Å (5 O), Zn at 1.96 Å (4 O), Ga at 1.98 Å (5 O), Ga at 2.22 Å (4 O)", "from_the_defect_Å": 2.44, "in_the_perfect_film": "Ga at 1.88 Å (4 O), Ga at 1.89 Å (5 O), Zn at 1.94 Å (4 O)", "moved_from_there_Å": 0.56, "in_the_perfect_film_in_r²SCAN": {"C_Q_MHz": 3.3, "η": 0.94}, "C_Q_MHz": {"r²SCAN": 2.81, "LAK": 2.7, "HSE06": 2.92}, "η": {"r²SCAN": 0.84, "LAK": 0.82, "HSE06": 0.89}}, {"nucleus": "⁷¹Ga of atom 27", "is": "the nearest metal to an H on metal", "neighbours": "O at 1.85, 1.95, 1.97 and 2.22 Å; H at 1.57 Å; nearest metal Ga at 3.10 Å", "from_the_defect_Å": 1.57, "in_the_perfect_film": "O at 1.81, 1.87, 1.88 and 1.88 Å; nearest metal Ga at 3.13 Å", "moved_from_there_Å": 0.27, "in_the_perfect_film_in_r²SCAN": {"C_Q_MHz": 23.3, "η": 0.29}, "C_Q_MHz": {"r²SCAN": -26.5, "LAK": -26.8, "HSE06": -27.2}, "η": {"r²SCAN": 0.34, "LAK": 0.35, "HSE06": 0.35}}], "other_atoms_within_4_Å": {"columns": "the atom (and its neighbours), its distance from the defect in Å, C_Q in MHz in the perfect film in r²SCAN, the same here in r²SCAN, LAK and HSE06, and η here in r²SCAN", "rows": ["O 158 (Ga3) 2.34 3.95 5.62 5.33 5.80 0.14", "Zn 63 (4 O) 2.45 28.8 -27.6 -28.0 -28.8 0.97", "O 72 (Ga3) 2.60 5.60 4.55 4.23 4.75 0.40", "Ga 21 (4 O, was 5 O) 2.77 -20.4 -18.1 -18.3 -18.9 0.88", "O 114 (InGaZn) 2.78 5.16 5.23 4.92 5.45 0.08", "O 108 (Ga3) 2.84 3.17 3.87 3.58 4.06 0.95", "Zn 60 (4 O) 2.86 19.1 20.2 20.6 20.8 0.43", "O 164 (Ga2Zn) 2.88 4.88 5.20 4.81 5.40 0.39", "O 162 (InGa2Zn) 2.91 3.32 3.50 3.29 3.60 0.17", "Ga 20 (4 O) 2.97 -17.9 12.9 12.9 13.4 0.93", "Ga 22 (5 O) 3.16 -20.2 -18.8 -19.0 -19.5 0.37", "O 161 (Ga3) 3.30 5.23 5.20 4.79 5.48 0.46", "O 151 (Ga2Zn) 3.50 5.37 5.57 5.16 5.78 0.33", "O 95 (In2GaZn) 3.59 2.00 2.03 1.94 2.16 0.76", "O 86 (InZn3) 3.62 2.13 2.17 2.06 2.24 0.62", "Ga 40 (4 O) 3.68 14.3 12.5 12.4 13.0 0.20", "In 5 (5 O) 3.74 -260 -270 -266 -286 0.84", "O 146 (Ga3, was Ga4) 3.89 -3.48 -4.27 -4.06 -4.39 0.58", "Ga 55 (5 O, was 4 O) 3.96 16.4 -12.0 -12.1 -12.5 0.41"]}, "run_times": ["r²SCAN ground state, with core levels and field gradients, in VASP, 2 runs (174 to 175 atoms): 730 to 909 s each on 16 vCPUs (AMD EPYC, Intel Xeon).", "LAK ground state, with core levels and field gradients, in VASP (175 atoms): 719 s on 16 vCPUs (AMD EPYC).", "HSE06 ground state, with core levels and field gradients, in VASP (175 atoms): 3,304 s on 16 vCPUs (Intel Xeon)."]}